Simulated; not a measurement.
{"formula": "Cu2MgGeTe4", "space_group": "I-42m", "property": "point defect", "of": {"defect": "Mg on Ge's site"}, "method": {"name": "HSE06 supercell at one k-point, with the atoms held where r²SCAN+rVV10 left them after a search in PBEsol, and corrected for its size", "program": "VASP 6.6.1, with our DFT code for the band gap and the permittivities, our DFT code for the step to the valence-band top, and pydefect 0.10.1 for the correction", "known_error": "This sort of defect wasn't checked systematically, but donors' levels deeper than 0.1 eV were 0.3 eV from measured ones on average, and anion vacancies' 0.5 eV. Any check of this hybrid's levels against measurement, here or in the notes, used r²SCAN's step from the supercell's highest filled level to the valence-band top. None was repeated with the hybrid's own step, which is used here. That step is calculated in our DFT code, and is taken to be the same in VASP."}, "notes": ["Charges from 0 to −2 were calculated, in a supercell of 48 atoms whose images lie 11.4 Å apart. There, at one mean-value k-point, away from Γ, VASP relaxed nine defect structures with PBEsol, and then, with r²SCAN+rVV10, the best at each charge that the defect held. A relaxation stops, often at its first step in the second functional, once it is predicted to gain under 4 meV more in the first or 8 meV in the second, and that gain is counted. One that runs out of steps may have up to 50 meV left. The size correction (after Kumagai and Oba) uses a static permittivity of 11.1 to 12.3 by axis, from our DFT code's perturbation theory with r²SCAN. That functional gives this crystal a direct gap of only 0.43 eV, so the permittivity is a rough one, from a coarse k-mesh that avoids the points of high symmetry.", "This Mg has no valence electron left to give once the defect's charge is −2, so at 0 the further holes are on the host's atoms. Only the nearest neighbours are listed, so longer bonds may be left out.", "The remaining notes are on the crystal's structure and ground state.", "The ground state's two gaps alone don't show whether spin–orbit coupling has inverted the bands.", "r²SCAN+rVV10 puts Cu's and Ag's filled d levels too high, so such a compound's gap is typically 0.6 to 1.1 eV too narrow, and can close.", "With spin–orbit coupling a gap in r²SCAN+rVV10 is usually too narrow, unless the bands are inverted, so it needn't be nearer the real one than the gap without."], "caution": "Some of these results are doubtful; see the notes after them.", "structure": {"cell": {"a": 6.142, "c": 11.887}, "sites": [["Cu", "4d", 0, 0.5, 0.25], ["Mg", "2a", 0, 0, 0], ["Ge", "2b", 0, 0, 0.5], ["Te", "8i", 0.2379, 0.2379, 0.3636]], "relaxed_in": "r²SCAN+rVV10", "starting_structure": "a calculated one from the Alexandria database"}, "values": {"host_band_gap_eV": 0.88, "stable_charges": [0, -1, -2], "further_charges_may_be_stable": true, "transition_levels": [{"charges": "0/-1", "above_valence_band_eV": null, "below_conduction_band_eV": null}, {"charges": "-1/-2", "above_valence_band_eV": null, "below_conduction_band_eV": null}]}, "ground_state": {"method": "r²SCAN+rVV10", "program": "our DFT code", "energy_above_hull_meV_per_atom": 31, "magnetic_order": "none"}, "notes_on_the_results": {"notes": ["VASP then ran HSE06 on three of the defect's structures and on the perfect cell, with the atoms held. Those are the states that were stable in r²SCAN or might become so, and the hybrid hasn't tested any other charge. The valence-band top is the perfect cell's highest level, moved by HSE06's own step from its k-point to the true top, and the gap of 0.9 eV is HSE06's by our DFT code. These values leave out spin–orbit coupling, which narrows the ground state's gap by 0.15 eV. The step from the perfect cell's highest filled level to the valence-band top is 0.20 eV, by two HSE06 runs in our DFT code on r²SCAN+rVV10's structures: the perfect supercell at its one k-point, and the crystal's own cell on a k-mesh. Having only one k-point shifts that level, usually downwards through the exact exchange, and counting the step from it cancels that error.", "A carrier is widely spread in the hybrid. In so small a cell its exchange with itself and the size correction then make its level too deep, so that isn't settled. In our tests such acceptors came out 0.15 to 0.35 eV deeper than measured.", "As the Fermi level rises through the gap, the defect's charge goes from 0 to −1, then −2. (0/−1) isn't settled, and came out 0.13 eV above the valence-band top and 0.74 eV below the conduction-band bottom. (−1/−2) isn't settled, and came out 0.43 eV above the valence-band top and 0.45 eV below the conduction-band bottom. No positive state was found to be stable in the gap.", "At a charge of −2, it has 4 Te at 2.71 Å, where Ge had 4 Te at 2.63 Å. At a charge of −1, with one unpaired electron, it has 4 Te at 2.72 Å, where Ge had 4 Te at 2.63 Å. At a charge of 0, it has 4 Te at 2.71 to 2.74 Å, where Ge had 4 Te at 2.63 Å.", "At a charge of 0 and −1 a carrier has a wide orbital, which in so small a cell gains up to 0.10 eV too much by exchange with itself, so it may be bound that much less.", "No run was made at a positive charge, since the search stops where PBEsol shows no level of the defect's own for more holes, so such a state isn't ruled out.", "In r²SCAN another spin lay about as low at a charge of 0. The hybrid wasn't run with that spin, so such a charge may be more stable than it seems here."]}, "run_times": {"this_property": ["Our DFT code, r²SCAN single point, 2 runs (8 atoms): 12 s (75 k-points) and 17 s (200 k-points) on 4 vCPUs (Intel Xeon 6975P-C).", "Our DFT code, r²SCAN single point with band energies, 3 runs (8 atoms): from 18 s (75 k-points, bands at 4 k-points) to 72 s (5×5×5 k-mesh, bands at 70 k-points) on 4 vCPUs, summing to 1.9 min.", "Our DFT code, HSE06 single point with band energies (8 atoms, 75 k-points, bands at 2 k-points): 58 s on 16 vCPUs (AMD EPYC).", "Our DFT code, HSE06 single point (8 atoms, 75 k-points): 30 s on 16 vCPUs (AMD EPYC).", "Our DFT code, r²SCAN DFPT permittivity and Born charges with their ground state (8 atoms, 32 k-points): 7.1 min on 4 vCPUs (Intel Xeon 6975P-C).", "Our DFT code, r²SCAN DFPT Γ-point phonons with their ground state (8 atoms, 32 k-points): 16 min on 4 vCPUs (AMD EPYC 9R45).", "pydefect, finite-size charge corrections, 9 runs: 2 s each on 4 vCPUs (AMD EPYC), summing to 18 s.", "Our DFT code, HSE06 single point of the perfect supercell for the step to the valence-band top (48 atoms, 1 k-point): 77 s on 16 vCPUs (Intel Xeon).", "Our DFT code, HSE06 single point with band edges for the step to the valence-band top (8 atoms, 125 k-points): 2.6 min on 16 vCPUs (Intel Xeon).", "Its runs, timed or not, include those on the perfect crystal, and the semilocal search for the defect's structures."]}}